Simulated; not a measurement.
{"formula": "CsRbAu4P2", "space_group": "I-4m2", "property": "electric field gradients and quadrupole couplings", "method": {"name": "r²SCAN+rVV10", "program": "dft", "known_error": "These runs use's own PAW data, which differ from the ground state's."}, "notes": ["The gradients are for atoms at rest. Vzz is the tensor's principal value of largest size. A coupling is the size of eQVzz/h, for the isotope's tabulated quadrupole moment Q (Stone, IAEA, INDC(NDS)-0833, 2021). A site's number counts its element's sites in the structure's order.", "Spin–orbit coupling is left out, which can move the gradients at and beside Au. In our tests it moved some heavy elements' by next to nothing, and Bi's in Bi₂Se₃ by over half.", "The remaining notes are on the crystal's structure and ground state.", "The gap in r²SCAN+rVV10 is typically 20 to 30% too narrow, by our tests.", "With spin–orbit coupling a gap in r²SCAN+rVV10 is usually too narrow, so it needn't be nearer the real one than the gap without."], "values": {"sites": {"Cs": {"Vzz_1e21_V_per_m2": 8.34, "asymmetry": 0.0, "isotope": "133Cs", "quadrupole_coupling_size_MHz": 0.692, "highest_NQR_line_MHz": 0.148}, "Rb": {"Vzz_1e21_V_per_m2": 3.89, "asymmetry": 0.0, "isotope": "87Rb", "quadrupole_coupling_size_MHz": 12.6, "highest_NQR_line_MHz": 6.28}, "Au": {"Vzz_1e21_V_per_m2": -59.3, "asymmetry": 0.48, "Vzz_axis": "towards a neighbouring P", "isotope": "197Au", "quadrupole_coupling_size_MHz": 785, "highest_NQR_line_MHz": 407}, "P1": {"Vzz_1e21_V_per_m2": 1.36, "asymmetry": 0.0}, "P2": {"Vzz_1e21_V_per_m2": 0.82, "asymmetry": 0.0}}}, "structure": {"cell": {"a": 5.925, "c": 14.412}, "sites": [["Cs", "2a", 0, 0, 0], ["Rb", "2c", 0, 0.5, 0.25], ["Au", "8i", 0.2485, 0, 0.3741], ["P", "2b", 0, 0, 0.5], ["P", "2d", 0, 0.5, 0.75]], "relaxed_in": "r²SCAN+rVV10", "starting_structure": "a calculated one from the Open Quantum Materials Database"}, "ground_state": {"method": "r²SCAN+rVV10", "program": "dft", "energy_above_hull_meV_per_atom": 25, "magnetic_order": "none"}, "notes_on_the_results": {"notes": ["By Löwdin's projections in the DFT code, Au's d orbitals hold 9.67 electrons, and dxy + dx²−y² − (dxz + dyz)/2 − dz² is +0.21, with z along the axis of Vzz. These counts move charge from anions to cations, so they compare only between sites with like neighbours, and to about 0.03 electron. A positive imbalance makes Vzz more positive, but uneven p orbitals, which aren't counted, often outweigh it.", "The gradient at Au is less sure than the known error says. Those of linear gold(I) were 11 to 38% too small, and those of square-planar gold(III) up to 1.9 mm/s off, most of all where the measured one is near zero.", "The remaining notes are on the crystal's structure and ground state.", "The crystal's relaxation began in space group I-4 with 8 atoms in the primitive cell, and ended within 0.03 Å of the higher symmetry of space group I-4m2."]}, "run_times": {"this_property": ["r²SCAN+rVV10 single point with electric field gradients (8 atoms, 147 k-points): 28 s on 4 vCPUs (Intel Xeon).", "r²SCAN+rVV10 single point (8 atoms, 147 k-points): 18 s on 4 vCPUs (AMD EPYC).", "Together these used 3.1 vCPU-minutes."]}}